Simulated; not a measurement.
{"formula": "TbVO4", "space_group": "I4_1/amd", "property": "the thermal expansion, the Grüneisen parameter, and the volume and bulk modulus when warm", "method": {"name": "quasi-harmonic phonons, starting from the crystal as relaxed in r²SCAN", "program": "The DFT code; the learned potential PET-OMat; the learned potential PET-MAD", "settings": {"functional": "PBEsol", "axes": false}, "run_in": "PBEsol", "by_quantity": ["bulk modulus: PBEsol, Reuss's bound at 300 K, on the crystal relaxed again in that", "Grüneisen parameter: PBEsol, quasi-harmonic to first order, at 300 K, on the crystal relaxed again in that", "heat capacity: PBEsol, quasi-harmonic to first order, at constant pressure, with the electrons' part, if any, at 300 K, on the crystal relaxed again in that", "linear thermal expansion: PBEsol, quasi-harmonic to first order, at 300 K, on the crystal relaxed again in that; a mean over directions", "mean linear thermal expansion: PBEsol, quasi-harmonic to first order, on the crystal relaxed again in that; a mean over directions"], "in_general": "Phonons at a few wavevectors are calculated with the crystal pulled and pushed, after relaxing it in the chosen functional. Grüneisen's relation gives the expansion, at the volume of 0 K. Further anharmonicity and magnetic disorder are left out. For 50 simple crystals at 300 K, PBEsol and r²SCAN were typically 5–10% off measurement, and one time in ten a quarter off (Adachi, 2009; Corruccini and Gniewek, 1961; others). The DFT code gives the forces and stresses. Our own scripts take the compliance and the phonons by finite differences, and sum over the modes. Learned potentials, on structures that they relaxed, usually guide the choice of wavevectors and swelling.", "caveats": ["This first-order formula was chosen here over the full quasi-harmonic one because it matched measured expansions better, and this crystal may have been among those compared.", "Our PAW files hold the 4f electrons of Tb in the core, as those of a trivalent ion, so its 4f moments and levels are left out unless a method treats that shell by name."]}, "caution": "Some of these results are doubtful; see the notes after them.", "values": {"mean_linear_thermal_expansion_at_300_K_by_PBEsol_in_10⁻⁶/K": 3.2, "mean_linear_thermal_expansion_from_300_to_1000_K_by_PBEsol_in_10⁻⁶/K": 4.2, "mean_Grüneisen_parameter_at_300_K_by_PBEsol": 0.55, "thermal_pressure_coefficient_at_300_K_by_PBEsol_in_MPa/K": 1.28, "Reuss_bulk_modulus_at_300_K_by_PBEsol_in_GPa": "133.8 (and 138.3 at 0 K without vibrations)", "heat_capacity_at_constant_pressure_at_300_K_by_PBEsol_in_J/(K·mol_of_atoms)": 18.7, "volume_at_300_K_with_vibrations_by_PBEsol_in_Å³_per_atom": "13.37 (and 13.28 without them)", "mean_linear_thermal_expansion_at_300_K_in_the_full_quasi-harmonic_approximation_by_PBEsol_in_10⁻⁶/K": 3.3, "share_of_the_positive_part_of_the_expansion_at_300_K_that_modes_with_a_negative_Grüneisen_parameter_cancel_by_PBEsol_in_%": 34}, "structure": {"origin_choice": 2, "cell": {"a": 7.157, "c": 6.291}, "sites": [["Tb", "4a", 0, 0.75, 0.125], ["V", "4b", 0, 0.25, 0.375], ["O", "16h", 0, 0.0667, 0.2015]], "relaxed_in": "r²SCAN", "starting_structure": "a measured one from the Crystallography Open Database"}, "notes_on_the_results": {"notes": ["Thermal expansion, quasi-harmonic to first order, in the DFT code with PBEsol, after relaxing the crystal again in that method, to 13.28 Å³ per atom. The calculation is without spin, as the crystal had no moments in r²SCAN. The phonons are frozen waves at 3 special wavevectors, in supercells of up to 48 atoms, with the crystal pulled and pushed by up to 0.8%. As a check, a set that samples the zone more coarsely (one special wavevector, in a supercell of 24 atoms) gives a mean coefficient of 3.4 × 10⁻⁶/K and a mean Grüneisen parameter of 0.59. Both sets were chosen from the lattice alone, since none of the learned potentials could guide the choice.", "At 300 K the mean linear coefficient is 3.2 × 10⁻⁶/K. The mean coefficient is 2.4 at 200 K, 3.7 at 400 K, 4.0 at 500 K, 4.4 at 700 K, 4.6 at 1000 K and 4.7 at 1300 K, and averages 4.2 from 300 to 1000 K. The modes and the stiffness are kept as at 0 K, so a real crystal's coefficient usually rises further when hot. At 100 K these wavevectors give 0.9, which may be far off, since they stand poorly for the lowest modes.", "At 300 K the coefficient is the mean Grüneisen parameter, 0.55, times the heat capacity, 2.33 J/(K cm³), over three times the bulk modulus, 134.8 GPa by Reuss's bound, all at the volume that zero-point motion gives at 0 K. The first two multiply to the thermal pressure coefficient, by which the pressure rises at fixed volume: 1.28 MPa/K. The full quasi-harmonic approximation, which lets the crystal soften as it swells and here, as a simplification, takes each frequency as a straight line in the strain, gives 3.3 × 10⁻⁶/K, and in insulators tends to overshoot.", "The lowest third of the modes, at 134 cm⁻¹ on average and with 45% of their kinetic energy on Tb, have a Grüneisen parameter of 0.08, and add 0.2 × 10⁻⁶/K to the mean coefficient. For the middle third (284 cm⁻¹, 79% on O) those are 0.92 and 2.0, and for the highest (711 cm⁻¹, 80% on O) 0.87 and 1.0. In the coarser set of wavevectors the parameters differ from these by up to 0.16, and the frequencies by up to 3%.", "Modes with a negative Grüneisen parameter, which stiffen as the crystal swells, take 1.6 × 10⁻⁶/K from the mean coefficient, which is 34% of what the rest adds. In the coarser set that share is 35%. They lie at 119 cm⁻¹ on average, with 70% of their kinetic energy on O.", "Zero-point motion changes the static crystal's volume by +0.50%, and warming to 300 K by a further +0.14%, which makes 13.37 Å³ per atom. That takes the bulk modulus from the static crystal's 138.3 GPa to 133.8. The heat capacity at 300 K is 18.7 J/(K·mol of atoms) at constant volume, and 18.7 at constant pressure.", "The calculated modes' frequencies follow, in cm⁻¹ at the volume of 0 K, with each one's Grüneisen parameter under an even pressure in brackets. At q = (1/2, 0, 0), which stands for 50.0% of the zone: 35 (−3.71), 61 (0.09), 107 (0.98), 117 (0.58), 127 (2.42), 128 (2.74), 131 (−3.55), 158 (−0.11), 159 (−0.58), 173 (−0.14), 174 (0.19), 196 (0.18), 214 (1.82), 233 (1.60), 246 (2.79), 252 (2.22), 254 (1.56), 268 (1.83), 271 (−0.35), 296 (−0.13), 313 (−0.15), 326 (0.21), 331 (0.13), 372 (0.27), 399 (0.67), 431 (0.70), 453 (0.82), 475 (0.80), 783 (1.00), 807 (0.99), 827 (0.96), 840 (0.90), 862 (0.94), 883 (0.97), 888 (0.93), 911 (0.95). At q = (0, 0, 1/2), which stands for 25.0% of the zone: 2 × 66 (−0.19), 2 × 93 (0.25), 109 (−6.54), 2 × 139 (−0.70), 146 (1.47), 163 (1.16), 2 × 186 (2.81), 192 (−1.33), 223 (1.22), 2 × 247 (3.13), 259 (0.84), 270 (−0.67), 2 × 288 (1.09), 311 (−0.23), 2 × 312 (0.13), 2 × 333 (0.02), 380 (0.76), 408 (0.88), 447 (0.84), 512 (0.74), 2 × 796 (0.96), 800 (1.09), 2 × 829 (0.92), 883 (0.93), 888 (0.94), 954 (0.86). At q = (1/2, 1/2, 1/2), which stands for 25.0% of the zone: 2 × 112 (0.74), 2 × 116 (2.39), 2 × 134 (−1.71), 2 × 140 (0.77), 2 × 169 (0.64), 2 × 187 (0.77), 2 × 239 (1.00), 2 × 255 (2.13), 2 × 263 (1.56), 2 × 293 (0.04), 2 × 323 (−0.19), 2 × 352 (−0.02), 2 × 397 (0.86), 2 × 464 (0.86), 2 × 789 (1.03), 2 × 812 (1.01), 2 × 881 (0.92), 2 × 910 (0.89). Here q is in the reciprocal axes of the conventional cell.", "In DFT the crystal is stable at the wavevectors that were calculated, at the volume that it has at rest. But in the learned potential PET-OMat, which relaxes the structure in place of DFT, the crystal has an imaginary mode of 36i cm⁻¹ at rest or under a slight strain. None of the distortions that DFT tried, frozen in with nothing relaxed, lowers its energy noticeably. If it has a very soft mode after all, DFT's wavevectors miss what that adds. Left out are defects, melting and other changes of phase, and any anharmonicity beyond the modes' shift with strain."], "on_the_method": {"caveats": ["The modes and the stiffness are kept as at 0 K, so a real crystal's coefficient usually rises further when hot. At 100 K these wavevectors give 0.9, which may be far off, since they stand poorly for the lowest modes.", "In DFT the crystal is stable at the wavevectors that were calculated, at the volume that it has at rest. But in the learned potential PET-OMat, which relaxes the structure in place of DFT, the crystal has an imaginary mode of 36i cm⁻¹ at rest or under a slight strain."]}}, "run_times": {"this_calculation": ["PBEsol single point, 41 runs: from 2 s (12 atoms, 4×4×4 k-mesh) to 56 s (24 atoms, 60 k-points) on 4 vCPUs, summing to 18 min.", "PBEsol single point, 26 runs: from 6 s (24 atoms, 128 k-points) to 42 s (48 atoms, 32 k-points) on 16 vCPUs, summing to 9.3 min.", "PBEsol relaxation (12 atoms, 4×4×4 k-mesh, 5 steps): 10 s on 4 vCPUs (AMD EPYC).", "The learned potential PET-OMat, relaxation, and quasi-harmonic phonons in supercells (12-atom unit cell): 44 s on 4 vCPUs (Intel Xeon).", "The learned potential PET-OMat, search for soft phonons and shears in small supercells, with nothing relaxed (12-atom unit cell, 4 irreducible q-points): 20 s on 4 vCPUs (Intel Xeon).", "The learned potential PET-MAD, search for soft phonons and shears in small supercells, with nothing relaxed (12-atom unit cell, 4 irreducible q-points): 23 s on 4 vCPUs (Intel Xeon).", "Together these used 3.8 vCPU-hours."]}}